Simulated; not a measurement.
{"series": "Exchange of NEtMe in Zr(NEtMe)4 with a co-reactant, in the gas", "what_changes": "the co-reactant", "about": "These values are gathered from the members' own records, and the series may have further members that aren't given here. A pair of members is compared in the methods that have both. The methods disagree on it if two put it in opposite orders, each by more than any stated margin, and it's otherwise too close to tell if one is within that margin. Signs are counted likewise. A percentage is null where the mean size is within the margin. Agreement between methods doesn't show that they're right.", "quantities": [{"quantity": "the reaction's enthalpy at 298 K, in kJ/mol", "methods_and_checks": ["Single points, in Gaussian bases, on PBE0-D3(BJ) structures, with shared vibrational and spin–orbit terms. CCSD(T) is in a triple-zeta basis, with MP2's correction to quadruple zeta. A member may never have been made. The check that follows covers only the members that are marked as within it. On 30 measured exchange enthalpies (nearly all the mean, per ligand, of replacing all of a centre's halides, methyls or hydrides with HF or water), ωB97M-V is off by a mean of 5 kJ/mol (11%), and passes the marks that were set beforehand."], "members": [{"member": "HF, which leaves F on the centre and gives H–NEtMe", "ωB97M-V": -130.1, "PBE0-D3(BJ)": -123.5, "r²SCAN-D4": -134.3, "ωB97M(2)": -127.6}, {"member": "NH3, which leaves NH2 on the centre and gives H–NEtMe", "ωB97M-V": 0.3, "PBE0-D3(BJ)": 3.7, "r²SCAN-D4": 1.6, "ωB97M(2)": 2.9}, {"member": "H2O, which leaves OH on the centre and gives H–NEtMe", "ωB97M-V": -69.0, "PBE0-D3(BJ)": -62.2, "r²SCAN-D4": -68.7, "ωB97M(2)": -66.7}, {"member": "H2S, which leaves SH on the centre and gives H–NEtMe", "ωB97M-V": -48.5, "PBE0-D3(BJ)": -53.1, "r²SCAN-D4": -53.6, "ωB97M(2)": -51.0}], "agreement": {"margin": 4.0, "all methods": {"on_each_member's_sign": {"agree": 3, "disagree": 0, "too_close_to_tell": 1}, "on_each_pair's_order": {"agree": 6, "disagree": 0}}, "PBE0-D3(BJ) against ωB97M-V": {"on_each_member's_sign": {"agree": 3, "disagree": 0, "too_close_to_tell": 1}, "on_each_pair's_order": {"agree": 6, "disagree": 0}, "mean_difference": 3.05, "mean_absolute_difference_as_percent_of_the_mean_size": 8.6, "mean_absolute_difference_in_changes_between_members_as_percent_of_their_mean_size": 9.1}, "r²SCAN-D4 against ωB97M-V": {"on_each_member's_sign": {"agree": 3, "disagree": 0, "too_close_to_tell": 1}, "on_each_pair's_order": {"agree": 6, "disagree": 0}, "mean_difference": -1.93, "mean_absolute_difference_as_percent_of_the_mean_size": 4.4, "mean_absolute_difference_in_changes_between_members_as_percent_of_their_mean_size": 5.8}, "ωB97M(2) against ωB97M-V": {"on_each_member's_sign": {"agree": 3, "disagree": 0, "too_close_to_tell": 1}, "on_each_pair's_order": {"agree": 6, "disagree": 0}, "mean_difference": 1.22, "mean_absolute_difference_as_percent_of_the_mean_size": 4.0, "mean_absolute_difference_in_changes_between_members_as_percent_of_their_mean_size": 3.8}}}, {"quantity": "the saddle point's enthalpy over the separate reactants at 298 K, in kJ/mol", "methods_and_checks": ["Single points, in Gaussian bases, on PBE0-D3(BJ) structures, with shared vibrational and spin–orbit terms. CCSD(T) is in a triple-zeta basis, with MP2's correction to quadruple zeta. A member may never have been made. The check that follows covers only the members that are marked as within it. A check on 9 measured activation energies (of β-hydride elimination from alkyls of B, Al and Ga, and of the decay of SiH4, Si2H6 and GeH4) missed its marks, as only 5 gave a saddle in PBE0. With ωB97M-V added for such saddles, 9 of the same cases give one, and ωB97M-V is off by a mean of 10 kJ/mol (6.3%), and most on Si2H6, whose saddle lies under its products. Its changes between like molecules are 83% off, and too few are clear for a verdict. Any complex of the two reactants isn't calculated here. Where a Lewis acid meets a base such as NH3 or H2O, the barrier from their complex can be higher by 100 kJ/mol or more."], "members": [{"member": "HF, which leaves F on the centre and gives H–NEtMe", "note": "The saddle lies below the separate reactants, which first bind to each other.", "ωB97M-V": -48.0, "PBE0-D3(BJ)": -51.4, "r²SCAN-D4": -59.5, "ωB97M(2)": -46.4}, {"member": "NH3, which leaves NH2 on the centre and gives H–NEtMe", "ωB97M-V": 14.0, "PBE0-D3(BJ)": 8.8, "r²SCAN-D4": 9.0, "ωB97M(2)": 15.1}, {"member": "H2O, which leaves OH on the centre and gives H–NEtMe", "note": "The saddle lies below the separate reactants, which first bind to each other.", "ωB97M-V": -30.3, "PBE0-D3(BJ)": -30.2, "r²SCAN-D4": -33.5, "ωB97M(2)": -28.4}, {"member": "H2S, which leaves SH on the centre and gives H–NEtMe", "ωB97M-V": 4.0, "PBE0-D3(BJ)": -9.3, "r²SCAN-D4": -11.4, "ωB97M(2)": 4.0}], "agreement": {"margin": 4.0, "all methods": {"on_each_member's_sign": {"agree": 3, "disagree": 0, "too_close_to_tell": 1}, "on_each_pair's_order": {"agree": 6, "disagree": 0}}, "PBE0-D3(BJ) against ωB97M-V": {"on_each_member's_sign": {"agree": 3, "disagree": 0, "too_close_to_tell": 1}, "on_each_pair's_order": {"agree": 6, "disagree": 0}, "mean_difference": -5.45, "mean_absolute_difference_as_percent_of_the_mean_size": 22.8, "mean_absolute_difference_in_changes_between_members_as_percent_of_their_mean_size": 19.1}, "r²SCAN-D4 against ωB97M-V": {"on_each_member's_sign": {"agree": 3, "disagree": 0, "too_close_to_tell": 1}, "on_each_pair's_order": {"agree": 6, "disagree": 0}, "mean_difference": -8.78, "mean_absolute_difference_as_percent_of_the_mean_size": 36.4, "mean_absolute_difference_in_changes_between_members_as_percent_of_their_mean_size": 19.6}, "ωB97M(2) against ωB97M-V": {"on_each_member's_sign": {"agree": 3, "disagree": 0, "too_close_to_tell": 1}, "on_each_pair's_order": {"agree": 6, "disagree": 0}, "mean_difference": 1.15, "mean_absolute_difference_as_percent_of_the_mean_size": 4.8, "mean_absolute_difference_in_changes_between_members_as_percent_of_their_mean_size": 2.8}}}]}